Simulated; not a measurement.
{"formula": "Ni2PdS4", "space_group": "Fd-3m", "property": "band gap", "method": {"name": "HSE06, without phonons or spin–orbit coupling", "program": "dft", "known_error": "In our tests HSE06 left no gap in two magnets that are measured to have one of about 1 eV or more."}, "notes": ["The calculation keeps the crystal's symmetry, so it could miss a gap that needs orbitals or charges to order, or atoms to pair."], "caution": "Some of these results are doubtful; see the notes after them.", "structure": {"origin_choice": 2, "cell": {"a": 9.632}, "sites": [["Ni", "16c", 0, 0, 0], ["Pd", "8b", 0.375, 0.375, 0.375], ["S", "32e", 0.2359, 0.2359, 0.2359]], "relaxed_in": "r²SCAN", "starting_structure": "a calculated one from the Alexandria database"}, "values": {"band_gap_eV": 0.0, "sizes_of_the_largest_moments_within_atomic_spheres_μB": {"Ni": 0.84, "Pd": 0.55, "S": 0.16}}, "ground_state": {"method": "r²SCAN", "program": "dft", "energy_above_hull_meV_per_atom": 49, "band_gap_eV": 0.0, "magnetic_order": "ferromagnetic", "kind_of_order_is_decided_in_this_method": false}, "notes_on_the_results": {"notes": ["It isn't counted as a half-metal in HSE06: the minority spin has a gap of 1.00 eV, but the Fermi level lies at or beyond its lower edge.", "HSE06's run for the gap ends with other moments than the ground state's: the moment on one Pd goes from 0.06 to 0.55 μB and some moments are opposed to the others.", "The remaining notes are on the crystal's structure and ground state.", "The magnetic order is undecided, since the lowest states are too close to rank with confidence. DFT often gives a metal weak moments that the real one lacks, so this one's may not be real."]}, "run_times": {"this_property": ["HSE06 single point with band energies (14 atoms, 4×4×4 k-mesh, bands at 2 k-points, spin-polarised): 46 s on 16 vCPUs (AMD EPYC).", "PBEsol+U single point (14 atoms, 16 k-points, spin-polarised): 5 s on 4 vCPUs (AMD EPYC).", "HSE06 single point (14 atoms, 4×4×4 k-mesh, spin-polarised): 34 s on 16 vCPUs (AMD EPYC).", "Together these used 22 vCPU-minutes."]}}